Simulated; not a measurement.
{"material": "amorphous Sb₂₅Ge₁₀Se₅₅Te₁₀", "nominal_atomic_percent": {"Ge": 10.0, "Sb": 25.0, "Se": 55.0, "Te": 10.0}, "how_its_cells_were_made": "A learned potential (a NEP) cooled 6 melts of about 100 atoms (starting temperature 1200 K) at 0.7 to 2.1 K/ps, under 0.3 GPa, and another, PET-MAD, annealed them. VASP, in r²SCAN+rVV10 without spin, then relaxed each glass's atoms and volume at 0 K. The melts were cooled under a load, which was chosen to bring six trial glasses near their measured densities. So fast a quench leaves more disorder than a real glass has, and the composition may really crystallise or unmix.", "cell": "Number 5 of 6. One cell's values scatter about the glass's.", "atoms_in_the_cell": {"Ge": 10, "Sb": 24, "Se": 54, "Te": 10}, "structure": {"method": "A learned potential's quench, last relaxed in r²SCAN+rVV10 by our DFT code.", "cubic_cell_side_angstrom": 14.432, "positions_angstrom": {"Ge": [[8.83, 6.74, 11.01], [1.69, 2.38, 3.79], [7.41, 11.49, 2.05], [12.94, 7.03, 14.25], [0.26, 4.57, 1.62], [4.04, 1.34, 5.42], [6.69, 0.68, 6.69], [1.8, 1.51, 0.42], [10.66, 13.23, 10.32], [12.38, 0.06, 7.25]], "Sb": [[1.52, 3.98, 12.2], [5.36, 8.56, 13.64], [7.4, 2.35, 3.44], [3.82, 5.96, 5.55], [0.27, 5.98, 9.33], [11.8, 14.17, 14.33], [6.37, 8.4, 3.94], [9.27, 3.26, 9.29], [12.7, 6.73, 5.35], [1.11, 10.57, 8.49], [8.5, 2.35, 14.0], [10.05, 12.34, 3.98], [11.74, 10.85, 7.75], [10.69, 9.55, 11.78], [5.84, 4.29, 11.84], [8.5, 13.12, 13.24], [5.57, 5.45, 1.31], [13.54, 11.27, 1.51], [7.42, 8.57, 7.98], [10.43, 5.95, 1.84], [5.68, 11.73, 7.58], [3.04, 8.36, 8.59], [9.48, 4.69, 5.67], [13.92, 2.98, 6.8]], "Se": [[7.01, 13.77, 8.6], [1.93, 4.09, 8.28], [12.21, 13.19, 2.75], [12.29, 4.97, 3.42], [5.19, 2.49, 7.13], [8.29, 13.64, 2.52], [13.49, 8.95, 7.86], [0.33, 1.17, 2.27], [11.48, 8.29, 1.2], [2.94, 10.95, 11.5], [12.46, 11.67, 10.16], [13.27, 9.45, 4.01], [5.4, 13.84, 5.11], [6.3, 1.38, 0.39], [0.65, 6.91, 0.81], [6.95, 7.72, 1.15], [1.18, 4.69, 4.08], [7.6, 4.82, 13.81], [8.63, 12.04, 10.87], [4.01, 2.37, 3.28], [5.54, 10.83, 3.39], [9.57, 2.59, 2.0], [11.15, 0.57, 11.75], [9.95, 8.27, 9.51], [7.19, 2.37, 10.65], [2.92, 2.98, 10.12], [10.13, 4.79, 11.19], [5.15, 8.18, 6.34], [6.49, 6.44, 10.51], [4.09, 6.28, 13.75], [1.3, 11.92, 2.77], [14.09, 13.06, 14.03], [2.2, 11.23, 6.18], [1.72, 7.22, 6.54], [7.25, 4.86, 4.12], [4.07, 7.17, 3.22], [2.77, 3.63, 0.7], [13.32, 12.45, 6.47], [10.58, 11.88, 14.13], [6.7, 11.47, 14.22], [8.69, 1.44, 5.6], [12.18, 1.47, 5.38], [13.67, 1.31, 8.78], [10.19, 13.98, 8.09], [2.28, 6.98, 10.7], [11.82, 4.92, 14.27], [1.72, 1.0, 5.75], [7.96, 10.56, 6.48], [0.48, 1.7, 12.9], [5.96, 10.06, 9.6], [9.26, 10.17, 2.73], [7.98, 4.93, 7.79], [9.09, 7.87, 13.03], [13.71, 4.3, 10.99]], "Te": [[13.19, 8.15, 11.92], [1.68, 9.72, 13.37], [4.8, 0.4, 12.62], [1.31, 9.73, 4.21], [9.98, 7.49, 5.21], [3.57, 9.99, 0.9], [3.06, 13.22, 8.51], [3.33, 13.83, 0.28], [2.45, 13.51, 11.18], [12.01, 4.97, 7.66]]}}, "density": {"method": "The volume that VASP's r²SCAN+rVV10 gave after the learned potential's quench.", "known_error": "It was about 4% under the measured density in 32 chalcogenide glasses and films.", "g_per_cm3": 5.08}, "thermal_conductivity": {"method": "Calculated by the harmonic theory of Allen and Feldman, in r²SCAN+rVV10 without spin, by our plane-wave PAW DFT code. That relaxed the cell's atoms again at its volume, to 0.003 eV/Å, and found its force constants by perturbation theory, at 300 eV and Γ. They were interpolated to 4×4×4 wavevectors, with the long-ranged forces of the Born charges. A mode's diffusivity sums its couplings to the others by the heat flux, and we gave that sum's delta function a Gaussian's standard deviation of 0.34 meV, which is four spacings of the lower half of the modes. The modes have Bose–Einstein statistics, and the structure is frozen at every temperature. Anharmonicity, the long free paths of sound waves, any electrons' heat and a film's interfaces are left out.", "known_error": "It usually reads low, and it failed its check on changes. For about 35 chalcogenide glasses and films at room temperature, it gave a median of about 0.75 of the measured value, and 0.6 to 1.15 for eight in ten. Most bulk selenides read about 0.7, as did Ge₂Sb₂Te₅, the best-measured film, while one laboratory's films and two Te-rich glasses mostly read high. It followed the changes among bulk Ge–Ga–Se glasses, but among like tellurides it did worse than assuming none. Other temperatures are unchecked, and many such glasses soften or crystallise below 600 K.", "at_300_k_w_per_m_k": 0.151, "along_x_y_and_z_at_300_k_w_per_m_k": [0.135, 0.137, 0.181], "by_temperature_w_per_m_k": {"100 K": 0.137, "150 K": 0.145, "200 K": 0.148, "250 K": 0.15, "300 K": 0.151, "400 K": 0.152, "500 K": 0.152, "600 K": 0.153}}, "dielectric_response": {"method": "Perturbation theory in r²SCAN+rVV10 by our DFT code, on one shifted k-point, with the ions' part from the harmonic modes at Γ. One soft mode can dominate that part in a cell.", "known_error": "These weren't checked against measurements, and defect levels in a quenched cell's gap can inflate them. In 99 chalcogenide cells the electronic constant was a median 6% above that of a method in VASP, and the static one 9%.", "electronic_dielectric_constant": 10.3, "static_dielectric_constant": 24.4, "mean_born_charges_e": {"Ge": 2.52, "Sb": 3.12, "Se": -1.79, "Te": -0.35}}, "notes_on_the_results": {"remarks": ["1 of the 6 melts showed Bragg peaks at first, and ended amorphous only when cooled again, faster."]}, "run_times": ["r²SCAN+rVV10 relaxation, perturbation theory with a field and Allen–Feldman sums in our DFT code (98 atoms): 1,074 s on 16 vCPUs (AMD EPYC)."]}